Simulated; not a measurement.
{"formula": "Cd3SeS2", "space_group": "Fdd2", "property": "point defect", "of": {"defect": "Se on S's site", "site": ["S", "8a", 0, 0, 0.1292]}, "method": {"name": "HSE06 supercell at one k-point, with the atoms held where r²SCAN+rVV10 left them after a search in PBEsol, and corrected for its size", "program": "VASP 6.6.1, with our DFT code for the band gap and the permittivities, and pydefect 0.10.1 for the correction"}, "notes": ["VASP then ran HSE06 on one of the defect's structures and on the perfect cell, with the atoms held. Those are the states that were stable in r²SCAN or might become so, and the hybrid hasn't tested any other charge. The valence-band top is the perfect cell's highest level, moved by r²SCAN's step from its k-point to the true top, and the gap of 1.9 eV is HSE06's by our DFT code.", "An electron that might trap itself beside it wasn't sought. Only the nearest neighbours are listed, so longer bonds may be left out.", "The remaining notes are on the crystal's structure and ground state.", "The gap in r²SCAN+rVV10 is typically 20 to 30% too narrow, by our tests."], "caution": "Some of these results are doubtful; see the notes after them.", "values": {"host_band_gap_eV": 1.89, "stable_charges": [0], "transition_levels": []}, "structure": {"cell": {"a": 8.391, "b": 25.18, "c": 11.857}, "sites": [["Cd", "16b", 0.0003, 0.2462, 0], ["Cd", "16b", 0.007, 0.0815, 0.5045], ["Cd", "16b", 0.0073, 0.4174, 0.5066], ["Se", "16b", 0.0007, 0.3317, 0.1283], ["S", "8a", 0, 0, 0.1292], ["S", "8a", 0, 0, 0.6293], ["S", "16b", 0.0004, 0.1656, 0.1284]], "relaxed_in": "r²SCAN+rVV10", "starting_structure": "a calculated one from the Alexandria database"}, "ground_state": {"method": "r²SCAN+rVV10", "program": "our DFT code", "energy_above_hull_meV_per_atom": 5, "magnetic_order": "none"}, "notes_on_the_results": {"notes": ["Charges from +2 to −2 were calculated, in a supercell of 72 atoms whose images lie 11.9 Å apart. There, at one mean-value k-point, away from Γ, VASP relaxed 18 defect structures with PBEsol, and then, with r²SCAN+rVV10, the best at each charge that the defect held. A relaxation stops, often at its first step in the second functional, once it is predicted to gain under 4 meV more in the first or 8 meV in the second, and that gain is counted. One that runs out of steps may have up to 50 meV left. The size correction (after Kumagai and Oba) uses a static permittivity of 9.3. Of three sites it is on the one that is lowest at a charge of 0, by 0.01 and 0.02 eV in PBEsol. Its other charges were started only there, and on another site its levels may differ.", "The defect is neutral at every Fermi level, with no level found in the gap. No positive state was found to be stable in the gap. No negative state was found to be stable in the gap.", "Counting from the valence-band top, the study from r²SCAN+rVV10's energies, in the same gap, has no level in the gap.", "At a charge of 0, it has 4 Cd at 2.63 Å, where S had 4 Cd at 2.54 Å."], "on_the_method": {"known_error": "This sort of defect wasn't checked systematically, but donors' levels deeper than 0.1 eV were 0.3 eV from measured ones on average, and anion vacancies' 0.5 eV."}}, "run_times": {"this_property": ["Our DFT code, r²SCAN single point (24 atoms, 25 k-points): 76 s on 4 vCPUs (AMD EPYC).", "Our DFT code, r²SCAN single point (24 atoms, 75 k-points): 25 s on 16 vCPUs (AMD EPYC).", "Our DFT code, r²SCAN single point with band energies (24 atoms, 25 k-points, bands at 33 k-points): 31 s on 16 vCPUs (AMD EPYC).", "Our DFT code, r²SCAN single point with band energies (24 atoms, 25 k-points, bands at 4 k-points): 43 s on 4 vCPUs (AMD EPYC).", "Our DFT code, HSE06 single point (24 atoms, 32 k-points): 5.1 min on 32 vCPUs (AMD EPYC).", "Our DFT code, r²SCAN single point with band energies (24 atoms, 32 k-points, bands at 4 k-points): 32 s on 4 vCPUs (AMD EPYC).", "Our DFT code, r²SCAN DFPT Γ-point phonons, permittivity and Born charges with their ground state (24 atoms, 48 k-points, 160-point k-mesh for the density and further k-points of its own for the field's response): 8.0 min on 16 vCPUs (AMD EPYC).", "pydefect, finite-size charge corrections, 13 runs: 2 to 3 s each on 4 vCPUs (AMD EPYC), summing to 34 s.", "Its runs, timed or not, include those on the perfect crystal, and the semilocal search for the defect's structures."]}}